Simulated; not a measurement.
{"formula": "C15H9BrClN2O3Re", "space_group": "P-1", "property": "relaxed structure and formation energy", "method": {"name": "r²SCAN+rVV10", "program": "dft", "known_error": "On molecular and organic crystals with hydrogen in our tests, none with a Hubbard U, it put 14 formation energies 0.1 eV per atom below their measured enthalpies, and made volumes 5% too small, on average. Its competing phases and elements may have used any of our builds. Put on one zero, their energies agreed within 0.13 meV per atom in nine of ten, but about one magnetic run in fifty ended in another state."}, "notes": ["The values with spin–orbit coupling rest on a further run, with no atom moved. All the others leave it out.", "The hull is built from a list of measured and predicted phases of these elements, in the same method. Most of those were relaxed by a learned potential and then loosely by DFT, which in a few left the potential's cell as it was.", "In our tests the cohesive energies of 22 transition metals missed by 0.4 eV per atom on average, and a compound carries its elements' errors in proportion.", "The formation energy leaves out zero-point energy, which matters with so much hydrogen.", "The cohesive energy is relative to free atoms, and not to free molecules.", "An organic compound can lie far above the hull and still keep, since its bonds change only over high barriers.", "The groups are judged by their atoms' distances, and leave out bonds to metals.", "A label such as N1 counts that element's sites, in the structure's order.", "Our list of phases has no other structure of this formula, so none was compared."], "caution": "Some of these results are doubtful; see the notes after them.", "structure": {"cell": {"a": 8.602, "b": 8.731, "c": 10.673, "alpha": 77.02, "beta": 82.77, "gamma": 82.75}, "sites": [["N", "2i", 0.001, 0.3252, 0.302], ["N", "2i", 0.2686, 0.1795, 0.215], ["H", "2i", 0.1234, 0.0345, 0.6673], ["H", "2i", 0.1293, 0.4783, 0.6475], ["H", "2i", 0.1576, 0.9743, 0.244], ["H", "2i", 0.2544, 0.8556, 0.0269], ["H", "2i", 0.3738, 0.8926, 0.5843], ["H", "2i", 0.3728, 0.6097, 0.5736], ["H", "2i", 0.3683, 0.2554, 0.7284], ["H", "2i", 0.3797, 0.8905, 0.334], ["H", "2i", 0.4887, 0.2885, 0.0316], ["Re", "2i", 0.2254, 0.423, 0.2409], ["C", "2i", 0.0013, 0.1713, 0.2964], ["C", "2i", 0.1307, 0.9109, 0.6634], ["C", "2i", 0.132, 0.6005, 0.6524], ["C", "2i", 0.1488, 0.0978, 0.2492], ["C", "2i", 0.1605, 0.6149, 0.2972], ["C", "2i", 0.1717, 0.5224, 0.0717], ["C", "2i", 0.2685, 0.8324, 0.6163], ["C", "2i", 0.2684, 0.6753, 0.6106], ["C", "2i", 0.299, 0.0646, 0.8823], ["C", "2i", 0.336, 0.9109, 0.9492], ["C", "2i", 0.4007, 0.137, 0.7811], ["C", "2i", 0.4162, 0.0979, 0.1839], ["C", "2i", 0.433, 0.4857, 0.1922], ["C", "2i", 0.4573, 0.9448, 0.2525], ["C", "2i", 0.4786, 0.8296, 0.9153], ["O", "2i", 0.1172, 0.7279, 0.3366], ["O", "2i", 0.1416, 0.5909, 0.9702], ["O", "2i", 0.4418, 0.4748, 0.8387], ["Br", "2i", 0.2976, 0.2843, 0.4753], ["Cl", "2i", 0.1227, 0.1703, 0.924]], "relaxed_in": "r²SCAN+rVV10", "before_relaxation": {"source": "a measured one from the Crystallography Open Database", "space_group": "P-1", "cell": {"a": 8.656, "b": 8.904, "c": 10.944, "alpha": 75.69, "beta": 83, "gamma": 81.81}, "sites": [["N", "2i", 0.0004, 0.3272, 0.3084], ["N", "2i", 0.2661, 0.1836, 0.2214], ["H", "2i", 0.127, 0.0069, 0.6646], ["H", "2i", 0.1346, 0.4964, 0.6426], ["H", "2i", 0.1616, 0.9968, 0.2481], ["H", "2i", 0.2817, 0.8546, 0.0189], ["H", "2i", 0.3567, 0.8801, 0.5859], ["H", "2i", 0.3599, 0.6221, 0.5673], ["H", "2i", 0.3659, 0.2299, 0.7359], ["H", "2i", 0.3961, 0.9, 0.3252], ["H", "2i", 0.4797, 0.2799, 0.0405], ["Re", "2i", 0.222, 0.4219, 0.2469], ["C", "2i", 0.0019, 0.1742, 0.3011], ["C", "2i", 0.1301, 0.9017, 0.6591], ["C", "2i", 0.1321, 0.6024, 0.6459], ["C", "2i", 0.1501, 0.1024, 0.2544], ["C", "2i", 0.1572, 0.6172, 0.293], ["C", "2i", 0.1666, 0.5207, 0.0736], ["C", "2i", 0.2659, 0.8274, 0.6117], ["C", "2i", 0.2688, 0.6755, 0.6021], ["C", "2i", 0.3063, 0.0559, 0.885], ["C", "2i", 0.3491, 0.904, 0.9501], ["C", "2i", 0.399, 0.1274, 0.7819], ["C", "2i", 0.4115, 0.1014, 0.1875], ["C", "2i", 0.4309, 0.4829, 0.1976], ["C", "2i", 0.4604, 0.9498, 0.2544], ["C", "2i", 0.4902, 0.8241, 0.915], ["O", "2i", 0.1196, 0.7317, 0.3222], ["O", "2i", 0.1432, 0.5842, 0.9811], ["O", "2i", 0.4488, 0.4766, 0.8325], ["Br", "2i", 0.2939, 0.2834, 0.4764], ["Cl", "2i", 0.1315, 0.1575, 0.9319]]}}, "values": {"formation_energy_eV_per_atom": -0.218, "energy_above_hull_meV_per_atom": 268, "cohesive_energy_eV_per_atom": 5.39, "band_gap_eV": 1.91, "gap_is_direct": false, "least_direct_gap_eV": 1.96, "density_g_per_cm3": 2.44, "volume_Å3_per_atom": 12.04, "magnetic_order": "none", "formation_energy_with_spin_orbit_eV_per_atom": -0.214, "band_gap_with_spin_orbit_eV": 1.83, "least_direct_gap_with_spin_orbit_eV": 1.86, "covalent_groups_of_non_metals_per_formula_unit": {"C12H9ClN2": 1, "CO": 3}, "dimensions_of_bonding": 0, "is_polar": false, "nearest_neighbours_Å": {"H–C": 1.08, "C–O": 1.16, "N–C": 1.3, "C–C": 1.38, "C–Cl": 1.73, "Re–C": 1.9, "Re–Br": 2.64}, "neighbours": {"N1 and N2": "2 C at 1.30 to 1.41 Å (118° apart) and 1 Re at 2.18 Å", "H1, H2, H3, H4, H5, H6, H7, H8 and H9": "1 C at 1.08 Å", "Re": "3 C (1 at 1.90 and 2 at 1.91 Å), 2 N at 2.18 Å and 1 Br at 2.64 Å [ReC₃N₂Br octahedron, angles 75 to 99°]", "C1 and C12": "1 N at 1.36 to 1.41 Å and 2 C at 1.39 to 1.43 Å", "C2, C7, C8, C10, C11, C14 and C15": "1 H at 1.08 Å and 2 C at 1.38 to 1.40 Å (C–C–C 119 to 120°)", "C3 and C4": "1 H at 1.08 Å, 1 N at 1.30 to 1.33 Å and 1 C at 1.39 to 1.43 Å (N–C–C 119 to 122°)", "C5, C6 and C13": "1 O at 1.16 Å and 1 Re at 1.90 to 1.91 Å (O–C–Re 176 to 179°)", "C9": "2 C at 1.39 Å (121° apart) and 1 Cl at 1.73 Å", "O1, O2 and O3": "1 C at 1.16 Å", "Br": "1 Re at 2.64 Å", "Cl": "1 C at 1.73 Å"}, "lowest_mixture_of_other_formulas": [{"formula": "C", "share_of_atoms": 0.461}, {"formula": "NH4Br", "space_group": "P-43m", "share_of_atoms": 0.188, "formation_energy_eV_per_atom": -0.6, "structure_is_from": "the Materials Project"}, {"formula": "NH4Cl", "space_group": "P-43m", "share_of_atoms": 0.188, "formation_energy_eV_per_atom": -0.706, "structure_is_from": "the Materials Project"}, {"formula": "ReO2", "space_group": "Pbcn", "share_of_atoms": 0.094, "formation_energy_eV_per_atom": -1.69, "structure_is_from": "the Materials Project"}, {"formula": "H2O", "space_group": "R-3", "share_of_atoms": 0.047, "formation_energy_eV_per_atom": -1.067, "structure_is_from": "the Materials Project"}, {"formula": "CO2", "space_group": "Pa-3", "share_of_atoms": 0.023, "formation_energy_eV_per_atom": -1.384, "structure_is_from": "the Materials Project"}], "energy_above_that_mixture_meV_per_atom": 268}, "measured": ["Measured at 150 K: a = 8.656 Å, b = 8.904 Å, c = 10.944 Å, α = 75.69°, β = 83.00° and γ = 81.81° (Khalaj et al., Acta Crystallographica E, 2010; COD 2228319). The relaxed volume is 4.3% smaller. In the measured cell, the relaxed fractional coordinates put every atom but H within 0.16 Å of its measured place, and every H within 0.26 Å. A measured place of H is often rough, above all where it was found with X-rays, which hardly see H and put it too near the atom that it is bonded to. One C atom's nearest O in the measured crystal lies at 1.06 Å, and in the relaxed one those two lie 1.16 Å apart. Either the calculation or the measurement may be at fault, since published coordinates are often much less sure than the cell."], "notes_on_the_results": {"notes": ["DFT reaches this structure both by itself and after a learned potential has taken the relaxation's first steps. No distortion of lower symmetry was looked for, except any that an order of spins or orbitals brings, so the crystal may be unstable against one.", "The strongest bonds, judged by their lengths, form separate ReC₁₅O₃N₂H₉BrCl groups, and the shortest contact between those is H–O at 2.21 Å. Between atoms other than H it is O–O at 2.95 Å.", "The formation energy is relative to N₂ molecules, H₂ molecules, hcp Re, graphite, O₂ molecules, solid Br₂ and Cl₂ molecules.", "No moments survive from a start with parallel spins.", "The band gap is indirect, from the zone-boundary point k = (0, 0.5, 0.5) to the zone-boundary point k = (0.5, 0.5, 0). The least direct gap lies at a point near k = (−0.41, 0.3, 0.13). Here k is in the reciprocal axes of the conventional cell.", "In our tests on crystals of molecules, so narrow a gap in r²SCAN+rVV10 was typically 25 to 40% narrower than HSE06's."]}, "run_times": {"relaxation_and_ground_state": ["The learned potential PET-MAD, first guess at the structure, which DFT may not use (64 atoms): 65 s on 4 vCPUs (AMD EPYC).", "r²SCAN+rVV10 single point, 3 runs (64 atoms): from 7 s (12 k-points) to 34 s (18 k-points, spin-polarised) on 16 vCPUs, summing to 66 s.", "r²SCAN+rVV10 relaxation, 4 runs (64 atoms): from 25 s (18 k-points, 2 steps) to 73 s (18 k-points, 14 steps) on 16 vCPUs (Intel Xeon), summing to 3.4 min.", "r²SCAN+rVV10 single point with band energies, 3 runs (64 atoms, 18 k-points): from 20 s (bands at 15 k-points) to 69 s (bands at 83 k-points) on 16 vCPUs (Intel Xeon), summing to 2.5 min.", "r²SCAN+rVV10+SOC single point with band energies (64 atoms, 12 k-points, bands at 15 k-points): 55 s on 16 vCPUs (Intel Xeon).", "Together these used 2.2 vCPU-hours."]}}